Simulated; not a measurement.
{"formula": "IrAu5Zn6", "space_group": "C2/m", "property": "plasma frequency and Fermi velocity", "method": {"name": "r²SCAN", "program": "The DFT code and BoltzTraP2 26.3.1", "known_error": "In our tests on 28 metals, its plasma frequencies missed the measured ones by 13% in the median and were mostly too high, most of all in the magnets Fe and FeSn, at 1.7 and 2.6 times the measured."}, "notes": ["BoltzTraP2 interpolated the bands from 2414 irreducible k-points. The sums over the Fermi surface are at 300 K, without spin–orbit coupling. The plasma frequency is Drude's, unscreened. All electrons are taken to have one mean free path λ, which isn't calculated. Correlations that make electrons heavier are left out."], "values": {"plasma_frequency_eV": 6.13, "rms_fermi_velocity_1e5_m_per_s": 9.07, "resistivity_times_mean_free_path_1e-16_ohm_m2": 12.8, "lowest_plasma_frequency_eV": 5.43, "highest_plasma_frequency_eV": 7.21, "resistivity_times_mean_free_path_along_best_axis_1e-16_ohm_m2": 9.73, "resistivity_times_mean_free_path_along_worst_axis_1e-16_ohm_m2": 15.5}, "structure": {"cell": {"a": 14.219, "b": 5.749, "c": 4.642, "beta": 104.79}, "sites": [["Ir", "2a", 0, 0, 0], ["Au", "2b", 0, 0.5, 0], ["Au", "4i", 0.1732, 0, 0.7294], ["Au", "4i", 0.3334, 0, 0.2979], ["Zn", "4h", 0, 0.2338, 0.5], ["Zn", "8j", 0.1603, 0.2425, 0.2128]], "relaxed_in": "r²SCAN", "starting_structure": "a calculated one from the Alexandria database"}, "ground_state": {"method": "r²SCAN", "program": "dft", "energy_above_hull_meV_per_atom": 23, "magnetic_order": "none"}, "notes_on_the_results": {"notes": ["The plasma frequency is 7.21 eV at 4° from the normal to the ab plane, 5.61 at 4° from a and 5.43 along b, with a root mean square of 6.13. On their own k-mesh, these sums have 0.27 states per eV and atom at the Fermi level.", "The resistivity times λ is 9.73 × 10⁻¹⁶ Ω m² normal to the ab plane, 14.8 along a and 15.5 along b, with a harmonic mean of 12.8."]}, "run_times": {"this_property": ["r²SCAN single point with band energies, 8 runs (12 atoms, 243 k-points): from 12 s (bands at 116 k-points) to 45 s (bands at 1,207 k-points) on 16 vCPUs, summing to 3.4 min.", "BoltzTraP2, band interpolation and Boltzmann transport, 4 runs (12 atoms, 7 bands): from 13 s (116 irreducible k-points) to 41 s (2,414 irreducible k-points) on 4 vCPUs (Intel Xeon), summing to 89 s.", "Together these used 61 vCPU-minutes."]}}